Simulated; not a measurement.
{"title": "A matched pair for the selective deposition of HfO₂: HfCl₄, with hexyne as the inhibitor, on W(110) and on SiO₂", "precursor": "HfCl₄ [hafnium tetrachloride]", "inhibitor": "hexyne [3-hexyne]", "co-reactant": "H₂O [water]", "series": ["Selective deposition: HfCl₄ [hafnium tetrachloride], after hexyne [3-hexyne], on two surfaces. The first is each member in turn, and the second is amorphous SiO₂ with 4.1 OH per nm²", "Selective deposition: each precursor, after hexyne [3-hexyne], on two surfaces. The first is bare W(110), and the second is amorphous SiO₂ with 4.1 OH per nm²", "Selective deposition: HfCl₄ [hafnium tetrachloride], after each inhibitor, on two surfaces. The first is bare W(110), and the second is amorphous SiO₂ with 4.1 OH per nm²"], "method": "Plane-wave PAW DFT, on periodic slabs. Learned potentials quenched any glass and proposed the poses and paths, and r²SCAN+rVV10 refined the lowest, so it gives the structures, bond lengths and charges. The other functionals' energies are single points on those structures, with hybrids only where the slab has a gap. A lower pose or path may exist, and only a few sorts of first reaction were searched. On a layer those were up to three sorts at what is left of the surface, and one attack on the inhibitor.", "known_errors": "Such calculations failed our test of whether they predict a measured selectivity. A kinetic rule, which we fixed beforehand, turned their energies into a call of growth on one surface, on the other, or with no selectivity. It was right for 22 of 50 published cases (44%), where always saying “no selectivity” is right for 25. Of the 25 selective cases it got 6 and had 3 backwards, and it called 9 of the other 25 selective. Where all the functionals agreed it was right for 19 of 38. On 24 further cases it got 11, as does that same guess. This tests the slabs, the energies and that rule together, and says nothing of any one energy's accuracy. The simpler comparisons of rates that are given here weren't tested themselves, and neither they nor the methods' agreement should be read as a forecast of whether or where a film grows. Each surface is one small, ideal patch, which is taken to stay as it is. A rate is that of the most reactive site that was found, however scarce, so a face with few such sites can seem as reactive as one with many. Steps, grain boundaries, dirt, later reactions, the precursor's decomposition in the gas and the growth of nuclei are left out, so a ratio of first steps' rates isn't a film's selectivity. This method's transition states missed our check against measurements: r²SCAN+rVV10 put 18 of 19, mostly of small molecules on silicon and metals, lower against the gas than experiments do, and was off by 0.38 eV on average (76% of their mean size, or 3.7 decades in a rate at 250 °C), and rev-vdW-DF2 by 0.30 eV (59%). A second check judged r²SCAN+rVV10's mean errors by pass marks that we fixed beforehand. Its measurements are mostly of small molecules, and its desorptions mostly of weakly bound ones, near 200 K. The 55 free-energy barriers to desorption from metals were 22% off, mostly too high, which passes, but is no better than guessing one value for all (rev-vdW-DF2 was 30% off, mostly too low, and misses). Without Au and Ag r²SCAN+rVV10's error is 32%, which would miss. The 31 on bare oxides and graphite were 18% off, which passes (rev-vdW-DF2 was 29% off, and misses). The 20 prefactors of desorption were 1.5 decades off, mostly too high, which only just passes, but is no better than guessing one value for all. The 16 free-energy barriers to a first reaction on metals were 26% off, mostly too low, which misses (rev-vdW-DF2 was 26% off, mostly too low, and misses). The 14 free-energy barriers to a layer's decomposition on metals were 51% off, mostly too high, which misses, and is no better than guessing one value for all (rev-vdW-DF2 was 50% off, and misses). The worst was four times too high, in a perfect layer that left its fragments no free site, and 3 more layers gave no value. The 10 chances that a precursor reacts at a collision were 4.2 decades off, too high in 8, which misses, and is no better than guessing one value for all (rev-vdW-DF2 was 4.0 decades off, too high in 8, and misses). About half of those references are our estimates from the dose that saturates a face, whereas the calculation is for its best site. The 12 chances that H₂ or CH₄ reacts at a collision with a metal were 1.6 decades off, too high in 12, which passes (rev-vdW-DF2 was 1.0 decades off, too high in 10, and passes). The 43 full layers' densities were 27% off, which misses. On metals the outcome was right for 42 of 43 molecules that react on heating, and 18 of 27 that leave whole, which misses. Another 5 of its slowest cases hadn't ended. No rate was checked for a precursor of Mo, Ru or Hf, on a native oxide, or for any precursor on a layer. The SiO₂ slab isn't in its lowest form. The values here count from the slab as it was prepared, unless they say otherwise.", "definitions": "Energies are electronic ones, in eV, with no zero-point term. A binding energy, a top and a reaction energy count from the surface and the molecule apart, and are negative where they lie lower. A reaction's top is its highest saddle, or what stands in for one, and its products may lie higher still. Its barrier is that top above the whole molecule's bound state, as it's given. No barrier was searched between that state and the gas or a path's start, so the desorption barrier is taken as the binding's size. A reaction's values are those of the site where its path was followed, and its product may lie lower at another. A table of the fastest reaction's rates takes each method's own fastest at each temperature. But on a layer each reaction's way in from the gas was followed too, and gives the top where it's the harder step. A layer's loss counts from the intact layer, with any co-reactant apart. It's that of one of the better-held molecules, so a weaker one may go sooner, and the last ones later. A method that has no value for it is given r²SCAN+rVV10's in the fates. Those and the uptakes are a freshly dosed layer's, before any co-reactant. A star marks what is bound to the surface, and ·H a molecule or ligand that has taken up a hydrogen.", "rates": {"about": "Rates are by transition-state theory, from each named method's energies on r²SCAN+rVV10's structures, with a value for each temperature. The spread is the range of the methods' logarithms. rev-vdW-DF2 and optB88-vdW are close kin, so their agreement shows little. Gases are ideal, with their translation, rigid rotation, symmetry number and spin. Calculated vibrations are r²SCAN+rVV10's harmonic ones, of the whole molecule and of the surface's light atoms that it engages. A small imaginary one counts as real, and any under 50 cm⁻¹ is raised to that. Vibrations from the clean face are r²SCAN+rVV10's harmonic ones for the same sort of state without the inhibitor, so they leave out any entropy that crowding takes. Estimated vibrations come from a rule of ours, which turns a gas's rigid motions into soft vibrations and is fitted to calculated ones, so their prefactors are only typical ones. On 919 calculated states, most of them outside that fit, it misses the free energy's thermal part by 12% on average (about 13-fold in a rate at 280 °C), and by far more with bulky ligands, so it's shifted to match a like calculated state where there is one. Every site is taken to cover 0.2 nm², to match the calculated one, to ignore its neighbours and to trap each molecule that strikes it while it's empty. Desorption follows from that by detailed balance. “At once” marks a constant over kT/h, about 10¹³ s⁻¹, where this theory fails and no spread is given. A reaction's rate is how fast an unreacted site is converted for good, if that were its only reaction. A product can fall back until its by-product leaves, or until a further step uses it up, which is assumed to take a second. Only the time that a site spends unreacted is counted, so a rate can exceed that step's. A layer's group that leaves as a molecule counts as lost only once it's in the gas. An H atom that splits off an arriving molecule on a metal is assumed not to return. The rate includes the wait for a molecule, so it can't exceed the collisions, and methods that all reach that limit may still differ on the barrier. Tunnelling, other conformers and a weakly bound molecule's free gliding are left out, so the spread isn't the whole error. These are single steps on an ideal face, and not rates of growth.", "celsius": [150, 250, 350], "pressures_Pa": {"precursor": 10, "inhibitor": 100, "co-reactant": 100}}, "surfaces": {"W(110)": {"is": "bare W(110)", "work_function_eV": {"r²SCAN+rVV10": 4.99}}, "SiO₂": {"is": "amorphous SiO₂ with 4.1 OH per nm²", "note": "This is one patch of 1.5 nm² of one glass, whose sites differ from each other and from other patches'. It has strained small rings, and hollows about 5 Å deep.", "slab's_band_edges_from_the_vacuum_eV": {"r²SCAN+rVV10": {"highest_filled": -8.15, "lowest_empty": -1.93}, "HSE06-D3(BJ)": {"highest_filled": -9.09, "lowest_empty": -1.75}}}}, "precursor_on_the_clean_surfaces": {"W(110)": {"cell": "1.13 nm², 64 atoms before the gas, 3×3 k-points and 510 eV", "whole_molecule": {"shortest_distances_Å": {"its Hf to the face's W": 2.76, "its Cl to the face's W": 2.51}, "its_most_stretched_bond": "Hf–Cl, by 10%", "bader_charge_of_the_bound_molecule_e": -0.65, "binding_energy_eV": {"r²SCAN+rVV10": -3.09, "rev-vdW-DF2": -2.74, "optB88-vdW": -2.7, "spread": "0.39 eV (13%)"}, "vibrations": "calculated", "desorption": {"log10_prefactor_per_second_at_250_C": 17.4, "log10_rate_constant_per_second": {"r²SCAN+rVV10": [-18.1, -11.3, -6.7], "rev-vdW-DF2": [-14.0, -8.0, -3.9], "optB88-vdW": [-13.5, -7.6, -3.6], "spread": [4.6, 3.7, 3.1]}}}, "fastest_reaction_by_r²SCAN+rVV10_at_250_C": {"equation": "HfCl₄ → HfCl₃* + Cl*", "doubts": ["Some of these results are doubtful; see the notes after them."], "sort": "scission of its Hf–Cl bond", "lengths_at_its_top_Å": {"Hf–Cl, parting": 3.27}, "bader_charge_of_the_gas's_atoms_at_its_end_e": -1.16, "reaction_energy_eV": {"rev-vdW-DF2": -2.66, "optB88-vdW": -2.48}, "vibrations": "calculated", "log10_prefactor_per_second_at_250_C": 12.2, "notes_on_the_results": {"doubts": ["By r²SCAN+rVV10 at 250 °C its product mostly falls back, so its rate rests on the assumed further step, and would be higher if that is quicker, as when its parts move apart on the metal or one of them desorbs."]}}}, "SiO₂": {"cell": "1.45 nm², 101 atoms before the gas, 1×1 k-points and 540 eV", "whole_molecule": {"shortest_distances_Å": {"its Hf to the face's O": 2.32, "its Cl to the face's H": 2.36}, "its_most_stretched_bond": "Hf–Cl, by 6%", "bader_charge_of_the_bound_molecule_e": -0.04, "binding_energy_eV": {"r²SCAN+rVV10": -1.32, "rev-vdW-DF2": -1.03, "optB88-vdW": -1.28, "HSE06-D3(BJ)": -1.36, "ωB97M-V": -1.44, "spread": "0.41 eV (31%)"}, "vibrations": "calculated", "desorption": {"log10_prefactor_per_second_at_250_C": 17.4, "log10_rate_constant_per_second": {"r²SCAN+rVV10": [3.0, 5.7, 7.6], "rev-vdW-DF2": [6.4, 8.5, 9.9], "optB88-vdW": [3.5, 6.2, 8.0], "HSE06-D3(BJ)": [2.5, 5.4, 7.3], "ωB97M-V": [1.6, 4.6, 6.7], "spread": [4.8, 3.9, 3.2]}}}, "fastest_reaction_by_r²SCAN+rVV10_at_250_C": {"equation": "O–H* + HfCl₄ → O–HfCl₃* + HCl", "sort": "exchange of its Cl with the face's O–H", "lengths_at_its_top_Å": {"O–H, parting": 1.39, "H–Cl, forming": 1.43, "Hf–O, forming": 2.1}, "reaction_energy_with_the_by_product_in_the_gas_eV": {"r²SCAN+rVV10": -0.56, "rev-vdW-DF2": -0.43, "optB88-vdW": -0.59, "HSE06-D3(BJ)": -0.66, "ωB97M-V": -0.67, "spread": "0.24 eV (43%)"}, "desorption_barrier_of_the_by_product_eV": {"r²SCAN+rVV10": 0.5, "rev-vdW-DF2": 0.4, "optB88-vdW": 0.49, "HSE06-D3(BJ)": 0.43, "ωB97M-V": 0.49, "spread": "0.10 eV (20%)"}, "vibrations": "calculated", "log10_prefactor_per_second_at_250_C": 12.5}}}, "inhibitor_on_the_clean_surfaces": {"W(110)": {"cell": "1.13 nm², 64 atoms before the gas, 3×3 k-points and 510 eV", "whole_molecule": {"shortest_distances_Å": {"its C to the face's W": 2.14}, "its_most_stretched_bond": "C–C, by 18%", "bader_charge_of_the_bound_molecule_e": -1.23, "binding_energy_eV": {"r²SCAN+rVV10": -5.03, "rev-vdW-DF2": -4.49, "optB88-vdW": -4.3, "spread": "0.73 eV (15%)"}, "vibrations": "calculated", "desorption": {"log10_prefactor_per_second_at_250_C": 19.1, "log10_rate_constant_per_second": {"r²SCAN+rVV10": [-40.7, -29.2, -21.5], "rev-vdW-DF2": [-34.2, -24.0, -17.1], "optB88-vdW": [-31.9, -22.2, -15.6], "spread": [8.8, 7.0, 5.9]}}}, "fastest_reaction_by_r²SCAN+rVV10_at_250_C": {"equation": "hexyne → C₆H₉* + H*, by C–H scission", "doubts": ["Some of these results are doubtful; see the notes after them."], "sort": "scission of one of its C–H bonds", "lengths_at_its_top_Å": {"C–H, parting": 1.64}, "bader_charge_of_the_gas's_atoms_at_its_end_e": -1.89, "reaction_energy_eV": {"r²SCAN+rVV10": -5.15, "rev-vdW-DF2": -4.57, "optB88-vdW": -4.35, "spread": "0.80 eV (16%)"}, "vibrations": "calculated", "log10_prefactor_per_second_at_250_C": 13.4, "notes_on_the_results": {"doubts": ["By r²SCAN+rVV10 at 250 °C its H could return within a second, so its rate holds only if that H is carried off.", "Its reaction energy is that of a lower form of the product, to which no way was calculated."]}}}}, "inhibitor_layers": {"W(110)": {"form": "a layer of C₆H₉ from hexyne, held by C–W bonds (hexyne → C₆H₉* + ½ H₂)", "molecules_in_the_cell": 5, "molecules_per_nm2": 3.4, "height_Å": 4.8, "bonds_to_the_face": {"C–W": {"for_each_molecule": 7.0, "mean_Å": 2.26}}, "share_of_the_face_hidden_from_above": 0.96, "widest_opening_from_above_Å": 1.0, "widest_opening_with_one_missing_Å": 3.5, "energy_of_adding_the_first_eV": {"r²SCAN+rVV10": -4.07, "rev-vdW-DF2": -3.72, "optB88-vdW": -3.58, "spread": "0.49 eV (12%)"}, "loss_by_H₂O": {"equation": "C₆H₉* + H₂O → hexyne + OH*", "doubts": ["Some of these results are doubtful; see the notes after them."], "note": "In r²SCAN+rVV10 its top is crossed far faster than this, and the rate is set by the escape of what leaves.", "reaction_energy_with_the_by_product_adsorbed_eV": {"rev-vdW-DF2": -1.01, "optB88-vdW": -1.09}, "reaction_energy_with_the_by_product_in_the_gas_eV": {"r²SCAN+rVV10": 2.38, "rev-vdW-DF2": 2.11, "optB88-vdW": 1.95, "spread": "0.43 eV (18%)"}, "vibrations": "calculated", "log10_rate_per_molecule_per_second": {"rev-vdW-DF2": [-16.5, -11.5, -8.2], "optB88-vdW": [-15.2, -10.1, -7.0]}, "notes_on_the_results": {"doubts": ["The layer is crowded, in that its weakest molecule gains 1.1 eV less than a lone one in r²SCAN+rVV10. Any one molecule's loss can relieve that, so a fast loss may only thin the layer."]}}}, "SiO₂": {"form": "a layer of C₆H₁₁ from hexyne, held by C–O bonds, in place of some of the face's H (hexyne + H* → C₆H₁₁*)", "doubts": ["Some of these results are doubtful; see the notes after them."], "molecules_in_the_cell": 5, "molecules_per_nm2": 3.4, "height_Å": 4.4, "bonds_to_the_face": {"C–O": {"for_each_molecule": 1.0, "mean_Å": 1.39}}, "share_of_the_face_hidden_from_above": 0.94, "widest_opening_from_above_Å": 1.2, "widest_opening_with_one_missing_Å": 4.1, "face's_protons_left_in_the_cell": {"O–H": 1}, "energy_of_adding_the_first_eV": {"r²SCAN+rVV10": -1.68, "rev-vdW-DF2": -1.61, "optB88-vdW": -1.79, "HSE06-D3(BJ)": -1.78, "ωB97M-V": -1.64, "spread": "0.18 eV (11%)"}, "notes_on_the_results": {"doubts": ["By r²SCAN+rVV10 this form wouldn't be taken up in 100 s at 100 Pa and then stay for a second, between 100 and 300 °C, so the layer may not form.", "The layer with a hole lies 0.3 eV above the best packing of as many molecules, and one of its face's atoms is 1.6 Å from its place on the clean face. So the hole may be more reactive than a site that was never filled."]}}}, "precursor_on_a_full_layer": {"W(110)": {"cell": "1.48 nm², with 159 atoms in the slab and its layer, 2×2 k-points and a cutoff of 510 eV", "not_searched": ["No attack on the inhibitor was searched, since none of the usual sorts suits it and this precursor."], "whole_molecule": {"shortest_distances_Å": {"its Hf to an inhibitor's H": 2.9}, "height_of_its_Hf_above_the_undisturbed_layer's_highest_heavy_atom_Å": 2.7, "bader_charge_of_the_bound_molecule_e": -0.01, "binding_energy_eV": {"r²SCAN+rVV10": -0.48, "rev-vdW-DF2": -0.4, "optB88-vdW": -0.58, "spread": "0.18 eV (37%)"}, "vibrations": "estimated", "desorption": {"log10_prefactor_per_second_at_250_C": 16.5, "log10_rate_constant_per_second": {"r²SCAN+rVV10": [12.0, 12.9, "at once"], "rev-vdW-DF2": ["at once", "at once", "at once"], "optB88-vdW": [10.9, 12.0, 12.7]}}}, "fastest_reaction_by_r²SCAN+rVV10_at_250_C": {"equation": "HfCl₄ → HfCl₃* + Cl*", "doubts": ["Some of these results are doubtful; see the notes after them."], "sort": "scission of its Hf–Cl bond", "lengths_at_its_top_Å": {"Hf–Cl, parting": 3.2}, "reaction_energy_eV": {"r²SCAN+rVV10": 0.69, "rev-vdW-DF2": 0.89, "optB88-vdW": 0.82, "spread": "0.20 eV (29%)"}, "vibrations": "from the clean face and estimated", "log10_prefactor_per_second_at_250_C": 11.3, "notes_on_the_results": {"doubts": ["By r²SCAN+rVV10 at 250 °C its product mostly falls back, so its rate rests on the assumed further step, and would be higher if that is quicker."]}}}, "SiO₂": "It wasn't calculated, since this layer isn't shown to stay at any of these temperatures, by any of the methods."}, "precursor_on_a_layer_with_one_molecule_missing": {"W(110)": {"cell": "1.48 nm², with 144 atoms in the slab and its layer, 2×2 k-points and a cutoff of 510 eV", "not_searched": ["No attack on the inhibitor was searched, since none of the usual sorts suits it and this precursor."], "whole_molecule": {"shortest_distances_Å": {"its Cl to the face's W": 3.36}, "height_of_its_Hf_above_the_undisturbed_layer's_highest_heavy_atom_Å": 1.2, "bader_charge_of_the_bound_molecule_e": -0.06, "binding_energy_eV": {"r²SCAN+rVV10": -0.62, "rev-vdW-DF2": -0.53, "optB88-vdW": -0.73, "spread": "0.20 eV (32%)"}, "vibrations": "estimated", "desorption": {"log10_prefactor_per_second_at_250_C": 16.5, "log10_rate_constant_per_second": {"r²SCAN+rVV10": [10.4, 11.6, 12.4], "rev-vdW-DF2": [11.5, 12.5, "at once"], "optB88-vdW": [9.1, 10.5, 11.4], "spread": [2.4, 2.0, null]}}}}, "SiO₂": "It wasn't calculated, since this layer isn't shown to stay at any of these temperatures, by any of the methods."}, "comparison": {"about": "These are calculated steps on ideal slabs, and no forecast of whether or where a film grows, even where the methods agree. A rule that we built on such steps called 22 of 50 published cases of selective deposition rightly (44%), where always saying “no selectivity” gets 25. What follows comes from the same states as the rates above. The precursor's uptake is how often an empty site gains it for at least a second. Where the bound molecule stays that long, every collision is assumed to count, less any that a calculated saddle before that state turns back. Otherwise it's the collisions times the chance of its likeliest reaction that leaves its central atom there. It has a range where a product can fall back or carry that atom off, or where the whole molecule, if it ignored its neighbours, would fill most sites but leaves within a second, as the further step that uses that state up takes a second or no time. Where r²SCAN+rVV10 has a by-product leave within that second, its calculated exit is the further step, and gives no range. By our own criterion the inhibitor stays where a lone molecule takes the layer's form within 100 s at 100 Pa, and then can't return to the gas within a second. A form that loses an H to a metal, or an acidic one to a bare metallic nitride's N or a metal's adsorbed O (whose hop to the metal is assumed), stays instead unless it's over 0.2 eV uphill in free energy, with that H adsorbed or gone as H₂ at 0.1 Pa, and always where we lack the H's energy. The layer is then taken to be complete, unless heat removes one of its molecules, or takes one over the top of a scission on a metal (other than a β hydrogen's), within a second, which may only thin it, and the precursor then has no rate. Nor has it where a form that wouldn't last crosses such a top, or loses one of two fragments other than H, sooner than it returns to the gas. Otherwise, where no form stays the surface is taken to be clean, though a few molecules may still break there, and where only another form does, whose layer wasn't calculated, the precursor has no rate. A layer is full by our own cut-off on what a further molecule gains, and a missing molecule's site is as it was before the inhibitor came. Further bonds, cross-links and reactions of a molecule's leftover ligands are left out, and only a few sorts of loss were searched. A form that has given off a by-product is assumed not to return, though on a hydroxylated oxide it might, by taking a neighbouring OH's proton.", "the_inhibitor's_fate": {"W(110)": {"note": "These leave out its decomposition, which has no calculated rate.", "r²SCAN+rVV10": ["stays unless it decomposes", "stays unless it decomposes", "stays unless it decomposes"], "rev-vdW-DF2": ["stays unless it decomposes", "stays unless it decomposes", "stays unless it decomposes"], "optB88-vdW": ["stays unless it decomposes", "stays unless it decomposes", "stays unless it decomposes"]}, "SiO₂": {"r²SCAN+rVV10": ["reacts too slowly to stay", "reacts too slowly to stay", "reacts too slowly to stay"], "rev-vdW-DF2": ["reacts too slowly to stay", "reacts too slowly to stay", "reacts too slowly to stay"], "optB88-vdW": ["reacts too slowly to stay", "reacts too slowly to stay", "reacts too slowly to stay"], "HSE06-D3(BJ)": ["reacts too slowly to stay", "reacts too slowly to stay", "reacts too slowly to stay"], "ωB97M-V": ["reacts too slowly to stay", "reacts too slowly to stay", "reacts too slowly to stay"]}}, "log10_of_the_precursor's_uptake_on_W(110)_over_that_on_SiO₂": {"without the inhibitor": {"r²SCAN+rVV10": [0.0, 0.0, 0.0], "rev-vdW-DF2": [0.1, 0.4, 1.0], "optB88-vdW": [0.0, 0.0, 0.1], "spread": [0.1, 0.4, 1.0]}}, "at_250_C": {"the inhibitor": "By r²SCAN+rVV10, on W(110) the inhibitor stays unless it decomposes, and on SiO₂ it reacts too slowly to stay. On W(110) no rate is given for the layer's loss by heat.", "without the inhibitor": "By r²SCAN+rVV10, on W(110) the precursor binds by 3.1 eV and stays, and is assumed to be taken up at every collision, which is an upper limit, as any barrier on its way in is left out. On SiO₂ the precursor is taken up by reacting (O–H* + HfCl₄ → O–HfCl₃* + HCl), at about 10^4 s⁻¹. Its calculated uptake is within tenfold on the two by all 3 methods. It's over 1 s⁻¹ on both by all 3 methods."}}}